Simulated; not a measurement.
{"formula": "AgTiO3", "space_group": "P-1", "property": "a calculation that gave no result", "of": {"calculation": "a fit to the energies of spin orders", "settings": {"transition": "Néel"}}, "method": {"name": "a fit to the energies of spin orders, for the crystal as relaxed in r²SCAN", "program": "The DFT code for the ground state"}, "notes": ["The remaining notes are on the crystal's structure and ground state.", "r²SCAN can choose the wrong magnetic order, or give one to a crystal that really has none."], "caution": "The crystal's structure or ground state is in some doubt; see the notes after the results.", "structure": {"cell": {"a": 3.615, "b": 8.145, "c": 8.809, "alpha": 104.51, "beta": 97.93, "gamma": 93.44}, "sites": [["Ag", "1a", 0, 0, 0], ["Ag", "1h", 0.5, 0.5, 0.5], ["Ag", "2i", 0.0296, 0.8595, 0.5793], ["Ti", "2i", 0.2184, 0.5605, 0.8648], ["Ti", "2i", 0.37, 0.7762, 0.2237], ["O", "2i", 0.1379, 0.2895, 0.7763], ["O", "2i", 0.1912, 0.595, 0.6709], ["O", "2i", 0.2956, 0.7803, 0.0025], ["O", "2i", 0.2846, 0.499, 0.1071], ["O", "2i", 0.4169, 0.0048, 0.3077], ["O", "2i", 0.4721, 0.7293, 0.4544]], "relaxed_in": "r²SCAN", "starting_structure": "a calculated one from the Alexandria database"}, "ground_state": {"method": "r²SCAN", "program": "dft", "energy_above_hull_meV_per_atom": 61, "magnetic_order": "antiferromagnetic"}, "notes_on_the_results": {"notes": ["The calculation in r²SCAN gave no ordering temperature. The couplings were to be fitted to the energies of collinear orders. 18 runs were made, in cells of up to 40 atoms, of which 12 are left out, for moments that changed their sizes or directions. The k-meshes have 48 points. That leaves too few to fix the couplings, so there are no values. Spins that turn over or change size with their order don't follow a Heisenberg model.", "The remaining notes are on the crystal's structure and ground state.", "In r²SCAN, a gap as narrow as this crystal's is often half the real one, or less."]}, "run_times": {"this_calculation": ["r²SCAN single point, 30 runs (spin-polarised): from 16 s (20 atoms, 84 k-points) to 48 s (40 atoms, 48 k-points) on 16 vCPUs (AMD EPYC), summing to 18 min."]}}